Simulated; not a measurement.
{"formula": "MnPd5S", "space_group": "P4/mmm", "property": "plasma frequency and Fermi velocity", "method": {"name": "r²SCAN", "program": "The DFT code and BoltzTraP2 26.3.1", "known_error": "In our tests on 28 metals, its plasma frequencies missed the measured ones by 13% in the median and were mostly too high, most of all in the magnets Fe and FeSn, at 1.7 and 2.6 times the measured."}, "notes": ["BoltzTraP2 interpolated the bands from 266 irreducible k-points. The sums over the Fermi surface are at 300 K, without spin–orbit coupling. The plasma frequency is Drude's, unscreened. All electrons are taken to have one mean free path λ, which isn't calculated. Correlations that make electrons heavier are left out.", "These are the figures of the magnetic order that is given, and can change much with that order.", "The remaining notes are on the crystal's structure and ground state.", "r²SCAN can give a metal moments that are too large, or that the real one lacks, and can choose the wrong order."], "structure": {"cell": {"a": 3.936, "c": 6.856}, "sites": [["Mn", "1a", 0, 0, 0], ["Pd", "1c", 0.5, 0.5, 0], ["Pd", "4i", 0, 0.5, 0.2867], ["S", "1d", 0.5, 0.5, 0.5]], "relaxed_in": "r²SCAN", "starting_structure": "a calculated one, made by putting other elements into a structure from the Materials Project or the Crystallography Open Database and relaxing it with the learned potential PET-OMat"}, "values": {"plasma_frequency_eV": 3.07, "rms_fermi_velocity_1e5_m_per_s": 3.72, "resistivity_times_mean_free_path_1e-16_ohm_m2": 22.9, "lowest_plasma_frequency_eV": 2.83, "highest_plasma_frequency_eV": 3.49, "resistivity_times_mean_free_path_along_best_axis_1e-16_ohm_m2": 22.7, "resistivity_times_mean_free_path_along_worst_axis_1e-16_ohm_m2": 23.0}, "ground_state": {"method": "r²SCAN", "program": "dft", "energy_above_hull_meV_per_atom": 0, "magnetic_order": "antiferromagnetic"}, "notes_on_the_results": {"notes": ["The plasma frequency is 2.83 eV in the ab plane and 3.49 along c, with a root mean square of 3.07. On their own k-mesh, these sums have 0.39 states per eV and atom at the Fermi level.", "The resistivity times λ is 23.0 × 10⁻¹⁶ Ω m² in the ab plane and 22.7 along c, with a harmonic mean of 22.9."]}, "run_times": {"this_property": ["r²SCAN single point with band energies, 5 runs (14 atoms, 484 k-points, spin-polarised): from 17 s (bands at 56 k-points) to 62 s (bands at 320 k-points) on 16 vCPUs (AMD EPYC), summing to 3.3 min.", "BoltzTraP2, band interpolation and Boltzmann transport, 3 runs (14 atoms): from 8 s (20 bands, 56 irreducible k-points) to 9 s (20 bands, 266 irreducible k-points) on 4 vCPUs (Intel Xeon), summing to 25 s.", "Together these used 54 vCPU-minutes."]}}